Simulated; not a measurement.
{"formula": "AcInO3", "space_group": "Pnma", "property": "Bader charges", "method": {"name": "r²SCAN, with Bader's analysis of the density", "program": "our DFT code", "known_error": "In our tests on over 100 crystals, our DFT code's and VASP's mean charges of an element differed by 0.01 e in the median, and by about 0.3 e at most, in perchlorates, where our DFT code's match a calculation with all the electrons."}, "notes": ["A Bader charge is not an oxidation state: in a salt it's usually smaller, and in an alloy it also counts how the atoms share the space.", "Our own script averages the atoms' charges, and gives any maximum of the density on a bond between two like atoms of a non-metal or metalloid to those atoms.", "The values leave out spin–orbit coupling.", "The remaining notes are on the crystal's structure and ground state.", "The gap in r²SCAN is typically 20 to 30% too narrow, by our tests."], "values": {"mean_charges_e": {"In": 1.93, "Ac": 2.28, "O": -1.4}, "mean_basin_volumes_Å3": {"In": 11.3, "Ac": 21.1, "O": 13.8}}, "structure": {"cell": {"a": 5.998, "b": 8.363, "c": 5.875}, "sites": [["In", "4a", 0, 0, 0], ["Ac", "4c", 0.0446, 0.25, 0.4888], ["O", "4c", 0.468, 0.25, 0.594], ["O", "8d", 0.2061, 0.5506, 0.7051]], "relaxed_in": "r²SCAN", "starting_structure": "a calculated one from the Open Quantum Materials Database"}, "ground_state": {"method": "r²SCAN", "program": "our DFT code", "energy_above_hull_meV_per_atom": 0, "magnetic_order": "none"}, "run_times": {"this_property": ["Our DFT code, r²SCAN single point with Bader charges (20 atoms, 150 k-points): 94 s on 4 vCPUs (Intel Xeon)."]}}